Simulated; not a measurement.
{"formula": "Rb3NiF7", "space_group": "P4/mbm", "property": "band gap", "method": {"name": "HSE06, without phonons or spin–orbit coupling, but for the values that name the coupling", "program": "dft", "known_error": "In our tests on eight compounds of Cr, Fe, Co or Ni without moments, HSE06's gap was always wider than the measured one, by 0.5 to 2.3 eV, about as much as it lay above plain r²SCAN's."}, "notes": ["If this gap lies between the filled and the empty d levels of Ni, HSE06 may overstate it, since in pyrite it sets such levels over 1 eV farther apart than GW does (Zhang and Jiang, 2021, Front. Chem. 9, 747972)."], "structure": {"cell": {"a": 7.924, "c": 5.847}, "sites": [["Rb", "2a", 0, 0, 0], ["Rb", "4h", 0.189, 0.689, 0.5], ["Ni", "2d", 0, 0.5, 0], ["F", "2b", 0, 0, 0.5], ["F", "4g", 0.1585, 0.6585, 0], ["F", "8k", 0.3888, 0.8888, 0.2167]], "relaxed_in": "r²SCAN+U (U = 2.4 eV on Ni)", "starting_structure": "a measured one from the Crystallography Open Database"}, "values": {"band_gap_eV": 2.86, "gap_type": "indirect, but nearly direct", "valence_top_at": "Γ", "conduction_bottom_at": "R", "least_direct_gap_eV": 2.87, "least_direct_gap_at": "Γ", "band_gap_with_spin_orbit_eV": 2.85}, "ground_state": {"method": "r²SCAN+U", "program": "dft", "energy_above_hull_meV_per_atom": 4, "band_gap_eV": 1.34, "magnetic_order": "none"}, "notes_on_the_results": {"notes": ["The gap with spin–orbit coupling is HSE06's, less the 0.01 eV that the coupling takes from the gap in r²SCAN on this structure."]}, "run_times": {"this_property": ["HSE06 single point with band energies (22 atoms, 54 k-points, bands at 6 k-points): 55 s on 16 vCPUs (Intel Xeon).", "r²SCAN single point, 2 runs (22 atoms): 20 s (24 k-points) and 27 s (175 k-points) on 4 vCPUs (Intel Xeon).", "r²SCAN single point with band energies (22 atoms, 24 k-points, bands at 39 k-points): 11 s on 16 vCPUs (Intel Xeon).", "r²SCAN single point with band energies, 2 runs (22 atoms, 24 k-points): 15 s (bands at 5 k-points) and 24 s (bands at 20 k-points) on 4 vCPUs (Intel Xeon).", "r²SCAN+SOC single point with band energies (22 atoms, 24 k-points, with a search for the band edges over many further k-points): 22 s on 16 vCPUs (Intel Xeon).", "Together these used 29 vCPU-minutes.", "Of these, the runs added for a hybrid functional (methods run: HSE06) used 15 vCPU-minutes.", "Of these, the runs added for a study of the band edges with spin–orbit coupling (methods run: r²SCAN, r²SCAN+SOC) used 15 vCPU-minutes.", "A calculation may also rest on runs that weren't added for it."]}}